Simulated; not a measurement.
{"formula": "MgBeSe2", "space_group": "Cm", "property": "piezoelectric response", "method": {"name": "r²SCAN, from the Berry phases and stresses of strained cells, the Born charges and the vibrations at Γ, at 0 K", "program": "dft", "known_error": "In our tests of r²SCAN on three crystals like wurtzite, d₃₃ was 2 to 20% from the measured one, and a soft crystal's coefficients, or those whose electrons' and atoms' parts largely cancel, can be much further off."}, "notes": ["The coefficients are the independent ones of one domain, in Voigt's notation, with x along a and y in the plane of a and b. e is for a held strain, and d for a free crystal. Both change sign in the inverted crystal.", "The remaining notes are on the crystal's structure and ground state.", "The gap in r²SCAN is typically 20 to 30% too narrow, by our tests."], "caution": "Some of these results are doubtful; see the notes after them.", "structure": {"cell": {"a": 12.912, "b": 3.875, "c": 6.926, "beta": 99.02}, "sites": [["Mg", "2a", 0, 0, 0], ["Mg", "2a", 0.241, 0, 0.7266], ["Be", "2a", 0.4894, 0, 0.4793], ["Be", "2a", 0.748, 0, 0.2476], ["Se", "2a", 0.2002, 0, 0.0782], ["Se", "2a", 0.4404, 0, 0.7742], ["Se", "2a", 0.6658, 0, 0.5121], ["Se", "2a", 0.9247, 0, 0.323]], "relaxed_in": "r²SCAN", "starting_structure": "a calculated one from the Alexandria database"}, "values": {"largest_longitudinal_e_C_per_m2": 0.15, "largest_longitudinal_d_pC_per_N": 2.1, "largest_shear_d_pC_per_N": 5.7, "size_of_hydrostatic_d_pC_per_N": 0.6, "largest_longitudinal_g_mV_m_per_N": 29.1, "largest_thickness_coupling_k2_percent": 0.3, "largest_shear_thickness_coupling_k2_percent": 0.8, "largest_clamped_film_e31f_C_per_m2": 0.18, "largest_harvesting_figure_GPa": 0.45, "e_C_per_m2": {"e11": 0.15, "e12": 0.03, "e13": -0.09, "e15": 0.03, "e24": -0.13, "e26": 0.02, "e31": -0.04, "e32": 0.02, "e33": -0.02, "e35": -0.03}, "d_pC_per_N": {"d11": 1.9, "d12": 0.5, "d13": -1.8, "d15": 0.1, "d24": -5.1, "d26": 2.6, "d31": -0.4, "d32": 0.5, "d33": -0.3, "d35": -1.2}, "elastic_constants_GPa": {"C11": 113, "C12": 27.9, "C13": 46.0, "C22": 106, "C23": 42.4, "C33": 109, "C44": 30.3, "C55": 33.4, "C66": 21.5, "C15": 2.0, "C25": 7.5, "C35": -10.3, "C46": 8.1}}, "ground_state": {"method": "r²SCAN", "program": "dft", "energy_above_hull_meV_per_atom": 60, "magnetic_order": "none"}, "notes_on_the_results": {"notes": ["The longitudinal e is largest in size along a, at +0.15 C/m². Of that, −0.53 comes from the electrons with the atoms held, and +0.68 from the atoms' shifts.", "A plate's most nearly longitudinal thickness vibration has a coupling k² of up to 0.3%, with the plate's normal along a. Along it, the static permittivity with the cell held is 7.5, and the stiffness against stretching is 113 GPa. A shear thickness vibration's k² is up to 0.8%, with the normal along (x, y, z) = (0.43, 0.87, 0.23). Its motion is along (x, y, z) = (−0.57, −0.07, 0.82), with an e of 0.11 C/m² in size and a stiffness at zero field of 21.8 GPa. The static permittivity along that normal is 7.9.", "In a film that its substrate holds in the plane, the transverse coefficient e₃₁,f, which is the charge on its faces for a stretch in the plane, is up to 0.18 C/m² in size, with the film's normal along (x, y, z) = (−0.57, 0.78, 0.24). With that normal, e₃₁,f is +0.18 C/m² for a stretch along (x, y, z) = (−0.26, −0.45, 0.86), against −0.05 for one across that. Of the +0.18, −0.51 comes from the electrons with the atoms held, and +0.69 from the atoms' shifts. The harvesting figure e₃₁,f²/ε is up to 0.45 GPa, with the normal along (x, y, z) = (−0.59, 0.77, 0.23), where the film's relative permittivity is 7.9.", "In size, the largest longitudinal d is 2.1 pC/N, along (x, y, z) = (−0.53, 0.78, 0.32). The largest voltage coefficient g of a plate with electrodes on its faces, which is d over the free crystal's permittivity, both along its normal, is 29.1 mV m/N, along (x, y, z) = (−0.69, −0.69, 0.23). The largest shear coefficient of any cut is 5.7 pC/N in size, with the field along b, and the shear in a plane that contains the field. The hydrostatic coefficient, which is the polarisation that an equal pressure on all sides gives, is 0.6 pC/N in size.", "The electrons' and the atoms' parts largely cancel, so e and the figures that follow from it are rough."]}, "run_times": {"this_property": ["r²SCAN DFPT Γ-point phonons, permittivity and Born charges with their ground state (8 atoms, 60 k-points, further k-points of its own for the field's response): 20 s on 16 vCPUs (AMD EPYC).", "r²SCAN single point with Berry-phase polarisation, 9 runs (8 atoms, 196 k-points): 22 to 40 s each on 4 vCPUs (AMD EPYC), summing to 4.2 min.", "Together these used 22 vCPU-minutes."]}}